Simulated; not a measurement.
{"formula": "Mg2CdTeSe2", "space_group": "Cmc2_1", "property": "Seebeck coefficient against doping and temperature", "of": {"carriers": "holes"}, "method": {"name": "Boltzmann equation at a constant relaxation time, on r²SCAN's bands with spin–orbit coupling and without rVV10", "program": "The DFT code and BoltzTraP2 26.3.1", "known_error": "In our only tests with gaps over 1 eV in r²SCAN, on three oxides and TiCoSb, whose gaps reach 2.2 eV, it fell short of all 14 measured coefficients, typically by a third."}, "notes": ["BoltzTraP2 interpolated the bands from 93 k-points that symmetry leaves distinct, and misses further points near the edges by about 1 meV.", "Each mass is that of one parabolic band with as many holes and the same conductivity or Seebeck coefficient.", "The values without an axis are for grains of all orientations side by side.", "While one sign of carrier conducts, the coefficient depends on how the relaxation time changes with energy, and not on its length. The second set of values has scattering in proportion to the density of states, which in doped crystals missed measurements by more, nearly always falling short, and sometimes had the wrong sign.", "The highest power factor is sought among the dopings of 10¹⁷ to 10²¹ per cm³ that give the coefficient the carriers' own sign, and leave the Fermi level within 0.5 eV of the gap.", "Doping only moves the Fermi level in the static crystal's bands, which is crude at 10²¹ per cm³. Phonon drag and polarons are left out, and whether the crystal can be so doped or so heated isn't calculated.", "The remaining notes are on the crystal's structure and ground state.", "The gap in r²SCAN+rVV10 is typically 20 to 30% too narrow, by our tests.", "With spin–orbit coupling a gap in r²SCAN+rVV10 is usually too narrow, so it needn't be nearer the real one than the gap without."], "values": {"net_doping_per_cm3": [1e+18, 1e+19, 1e+20, 1e+21], "seebeck_coefficient_microvolt_per_K": {"300 K": [562, 368, 196, 64], "600 K": [679, 481, 288, 118], "900 K": [733, 535, 338, 153]}, "seebeck_coefficient_with_scattering_by_density_of_states_microvolt_per_K": {"300 K": [440, 249, 104, 10], "600 K": [580, 383, 198, 60], "900 K": [655, 457, 264, 100]}, "seebeck_coefficient_by_axis_microvolt_per_K": {"a": {"300 K": [517, 324, 163, 40], "600 K": [643, 445, 255, 96], "900 K": [711, 513, 318, 145]}, "b": {"300 K": [583, 388, 208, 63], "600 K": [678, 480, 285, 100], "900 K": [719, 521, 323, 129]}, "c": {"300 K": [599, 402, 217, 80], "600 K": [706, 508, 314, 143], "900 K": [757, 558, 361, 172]}}, "conductivity_over_relaxation_time_1e18_per_ohm_m_s": {"300 K": [0.018, 0.18, 1.6, 12], "600 K": [0.013, 0.13, 1.3, 10], "900 K": [0.01, 0.1, 1.0, 8.6]}, "conductivity_over_relaxation_time_by_axis_1e18_per_ohm_m_s": {"a": {"300 K": [0.022, 0.21, 1.6, 8.3], "600 K": [0.011, 0.11, 1.1, 6.6], "900 K": [0.0078, 0.078, 0.75, 5.6]}, "b": {"300 K": [0.017, 0.17, 1.6, 13], "600 K": [0.014, 0.14, 1.3, 10], "900 K": [0.01, 0.1, 1.0, 8.0]}, "c": {"300 K": [0.016, 0.16, 1.6, 14], "600 K": [0.015, 0.15, 1.5, 13], "900 K": [0.013, 0.13, 1.3, 12]}}, "fermi_level_below_the_valence_band_top_eV": {"300 K": [-0.1, -0.03, 0.04, 0.16], "600 K": [-0.27, -0.15, -0.03, 0.13], "900 K": [-0.47, -0.29, -0.11, 0.1]}, "conductivity_mass_in_electron_masses": {"300 K": [1.6, 1.6, 1.7, 2.4], "600 K": [2.1, 2.1, 2.2, 2.8], "900 K": [2.7, 2.7, 2.8, 3.3]}, "seebeck_mass_in_electron_masses": {"300 K": [1.7, 1.7, 2.0, 2.2], "600 K": [2.1, 2.1, 2.1, 2.2], "900 K": [2.1, 2.1, 2.1, 2.1]}, "highest_power_factor_over_relaxation_time_1e10_W_per_m_K2_s": {"300 K": 7.2, "600 K": 15, "900 K": 20}, "doping_at_that_power_factor_per_cm3": {"300 K": 3e+20, "600 K": 5e+20, "900 K": 7e+20}, "seebeck_coefficient_at_that_power_factor_microvolt_per_K": {"300 K": 133, "600 K": 164, "900 K": 176}, "gap_of_these_bands_eV": 2.34}, "structure": {"cell": {"a": 13.077, "b": 7.498, "c": 7.064}, "sites": [["Mg", "8b", 0.1778, 0.156, 0], ["Cd", "4a", 0, 0.3163, 0.4743], ["Te", "4a", 0, 0.3206, 0.8734], ["Se", "8b", 0.1733, 0.1613, 0.3641]], "relaxed_in": "r²SCAN+rVV10", "starting_structure": "a calculated one from the Alexandria database"}, "ground_state": {"method": "r²SCAN+rVV10", "program": "dft", "energy_above_hull_meV_per_atom": 57, "magnetic_order": "none"}, "notes_on_the_results": {"notes": ["The bands have a gap of 2.34 eV, against a gap of 2.51 eV without spin–orbit coupling.", "Within 0.3 eV of their top, the valence bands have maxima at Γ (one valley), at Γ (one valley, 0.04 eV lower) and at the zone-boundary point k = (0, 0, 0.5) (one valley, in one spin–orbit branch, 0.25 eV lower). Here k is in the reciprocal axes of the conventional cell. Valleys with a barrier of under 15 meV between them count as one. Where the coupling parts the spins, a valley that is named for a point may lie beside it."]}, "run_times": {"this_property": ["r²SCAN single point, 2 runs (12 atoms): 16 s (36 k-points) and 17 s (120 k-points) on 4 vCPUs.", "r²SCAN single point with band energies, 2 runs (12 atoms, 36 k-points): 12 s (bands at 4 k-points) and 41 s (bands at 51 k-points) on 4 vCPUs.", "r²SCAN+SOC single point with band energies, 4 runs (12 atoms, 36 k-points): from 21 s (bands at 4 k-points) to 33 s (bands at 31 k-points) on 16 vCPUs (AMD EPYC), summing to 1.8 min.", "BoltzTraP2, band interpolation and Boltzmann transport (12 atoms, 16 bands, 93 irreducible k-points): 11 s on 4 vCPUs (AMD EPYC).", "BoltzTraP2, band interpolation and search for valleys (12 atoms, 16 bands, 93 irreducible k-points): 6 s on 4 vCPUs (AMD EPYC).", "Together these used 36 vCPU-minutes."]}}